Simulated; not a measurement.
{"series": "Sc through openings in monolayer GaS", "what_changes": "the opening", "about": "These values are gathered from the members' own records, and the series may have further members that aren't given here. A pair of members is compared in the methods that have both. The methods disagree on it if two put it in opposite orders, each by more than any stated margin, and it's otherwise too close to tell if one is within that margin. Signs are counted likewise. A percentage is null where the mean size is within the margin. Agreement between methods doesn't show that they're right.", "quantities": [{"quantity": "the barrier for one neutral atom to pass through, from where it lands on the upper face (0 where it falls into the opening; a low one can hide a deep trap, as it leaves out the energy to get away), in eV", "methods_and_checks": ["Plane-wave PAW DFT in our DFT code, on a neutral, free-standing sheet. r²SCAN+rVV10 (in TaS₂ and NbS₂, rev-vdW-DF2) relaxed the minima and paths, which the learned potential PET-MAD-S 1.6 proposed, and the other functionals are single points at its structures. The barriers are unchecked, as we found no measured one for a metal's passage through a known opening. Against related measurements, mostly on supported sheets or bulk crystals, r²SCAN+rVV10 missed two of our marks. Taking a top under the free atom's energy plus 0.3 eV as passable, it gave 4 of 5 reported outcomes (3 of them inferred with DFT's help), but not the only one that was blocked, Au at bilayer silica. For K on graphene it gave a binding 46% (0.46 eV) stronger, and a height just over 7% lower, than those on graphite, against marks of 25% and 7%. It met our marks on 6 bond lengths in graphene's holes (1.2% off on average; 4 are EXAFS fits of N-doped carbon powders) and on adatoms' sites and magnetism (5 of 6 right, but not Co's site). The search can miss a lower path or minimum. A second one, with other random starts and twice the effort, moved 5 of 58 random cases' barriers by over 0.1 eV: one down by 0.4 eV (53%), and four up by 8 to 14%. Another learned potential led DFT to a barrier over 0.1 eV lower in 2 of 27 (by 4 to 5%), and to such a deeper minimum in 1 of 28 (by 7% of its binding). Cells about twice as large moved 10 barriers by 0.05 eV on average (1.5% of their mean, but 45% of the smallest), and their binding energies by up to 7%, though the cases that depend most on the k-mesh weren't among them. In 4 cases VASP, on the same structures, differed by up to 0.02 eV in the barrier (at most 8%) and up to 0.13 eV in the binding energy (29% of that one)."], "members": [{"member": "no defect", "note": "A trap lies on the path, out of which the atom has to climb about 1.8 eV in r²SCAN+rVV10, more than the barrier from above. The highest hop stays outside the sheet, on one face, so the crossing itself is easier than the barrier. A negative barrier means that those single points put the top's structure under the landing's, so that they show no barrier at that structure.", "r²SCAN+rVV10": 0.14, "HSE06+rVV10": -0.01, "rev-vdW-DF2": 0.34, "RPBE": 0.25}, {"member": "one S vacancy in the upper face", "note": "A trap lies on the path, out of which the atom has to climb about 2.3 eV in r²SCAN+rVV10, more than the barrier from above. On the way from below the atom meets a trap, out of which it has to climb about 2.6 eV in r²SCAN+rVV10, more than the barrier from that side. In r²SCAN+rVV10 the opening holds the atom 2.6 eV more tightly than the perfect sheet does, so getting away costs more than passing.", "r²SCAN+rVV10": 1.6, "HSE06+rVV10": 1.54, "rev-vdW-DF2": 1.32, "RPBE": 1.5}], "agreement": {"margin": 0.1, "all methods": {"on_each_member's_sign": {"agree": 1, "disagree": 0, "too_close_to_tell": 1}, "on_each_pair's_order": {"agree": 1, "disagree": 0}}, "HSE06+rVV10 against r²SCAN+rVV10": {"on_each_member's_sign": {"agree": 1, "disagree": 0, "too_close_to_tell": 1}, "on_each_pair's_order": {"agree": 1, "disagree": 0}, "mean_difference": -0.105, "mean_absolute_difference_as_percent_of_the_mean_size": 12.1, "mean_absolute_difference_in_changes_between_members_as_percent_of_their_mean_size": 6.2}, "rev-vdW-DF2 against r²SCAN+rVV10": {"on_each_member's_sign": {"agree": 2, "disagree": 0}, "on_each_pair's_order": {"agree": 1, "disagree": 0}, "mean_difference": -0.04, "mean_absolute_difference_as_percent_of_the_mean_size": 27.6, "mean_absolute_difference_in_changes_between_members_as_percent_of_their_mean_size": 32.9}, "RPBE against r²SCAN+rVV10": {"on_each_member's_sign": {"agree": 2, "disagree": 0}, "on_each_pair's_order": {"agree": 1, "disagree": 0}, "mean_difference": 0.005, "mean_absolute_difference_as_percent_of_the_mean_size": 12.1, "mean_absolute_difference_in_changes_between_members_as_percent_of_their_mean_size": 14.4}}}, {"quantity": "the atom's binding energy in the deepest minimum that was found at the opening with the sheet's atoms in their places, from the free atom (positive where it binds), in eV", "methods_and_checks": ["Plane-wave PAW DFT in our DFT code, on a neutral, free-standing sheet. r²SCAN+rVV10 (in TaS₂ and NbS₂, rev-vdW-DF2) relaxed the minima and paths, which the learned potential PET-MAD-S 1.6 proposed, and the other functionals are single points at its structures. The barriers are unchecked, as we found no measured one for a metal's passage through a known opening. Against related measurements, mostly on supported sheets or bulk crystals, r²SCAN+rVV10 missed two of our marks. Taking a top under the free atom's energy plus 0.3 eV as passable, it gave 4 of 5 reported outcomes (3 of them inferred with DFT's help), but not the only one that was blocked, Au at bilayer silica. For K on graphene it gave a binding 46% (0.46 eV) stronger, and a height just over 7% lower, than those on graphite, against marks of 25% and 7%. It met our marks on 6 bond lengths in graphene's holes (1.2% off on average; 4 are EXAFS fits of N-doped carbon powders) and on adatoms' sites and magnetism (5 of 6 right, but not Co's site). The search can miss a lower path or minimum. A second one, with other random starts and twice the effort, moved 5 of 58 random cases' barriers by over 0.1 eV: one down by 0.4 eV (53%), and four up by 8 to 14%. Another learned potential led DFT to a barrier over 0.1 eV lower in 2 of 27 (by 4 to 5%), and to such a deeper minimum in 1 of 28 (by 7% of its binding). Cells about twice as large moved 10 barriers by 0.05 eV on average (1.5% of their mean, but 45% of the smallest), and their binding energies by up to 7%, though the cases that depend most on the k-mesh weren't among them. In 4 cases VASP, on the same structures, differed by up to 0.02 eV in the barrier (at most 8%) and up to 0.13 eV in the binding energy (29% of that one)."], "members": [{"member": "no defect", "note": "In r²SCAN+rVV10 a minimum with an atom of the sheet out of its place lies 0.81 eV deeper.", "r²SCAN+rVV10": 2.57, "HSE06+rVV10": 2.27, "rev-vdW-DF2": 2.68, "RPBE": 2.14}, {"member": "one S vacancy in the upper face", "note": "In r²SCAN+rVV10 a minimum with an atom of the sheet out of its place lies 1.18 eV deeper.", "r²SCAN+rVV10": 3.82, "HSE06+rVV10": 3.48, "rev-vdW-DF2": 3.63, "RPBE": 3.02}], "agreement": {"margin": 0.1, "all methods": {"on_each_member's_sign": {"agree": 2, "disagree": 0}, "on_each_pair's_order": {"agree": 1, "disagree": 0}}, "HSE06+rVV10 against r²SCAN+rVV10": {"on_each_member's_sign": {"agree": 2, "disagree": 0}, "on_each_pair's_order": {"agree": 1, "disagree": 0}, "mean_difference": -0.32, "mean_absolute_difference_as_percent_of_the_mean_size": 10.0, "mean_absolute_difference_in_changes_between_members_as_percent_of_their_mean_size": 3.2}, "rev-vdW-DF2 against r²SCAN+rVV10": {"on_each_member's_sign": {"agree": 2, "disagree": 0}, "on_each_pair's_order": {"agree": 1, "disagree": 0}, "mean_difference": -0.04, "mean_absolute_difference_as_percent_of_the_mean_size": 4.7, "mean_absolute_difference_in_changes_between_members_as_percent_of_their_mean_size": 24.0}, "RPBE against r²SCAN+rVV10": {"on_each_member's_sign": {"agree": 2, "disagree": 0}, "on_each_pair's_order": {"agree": 1, "disagree": 0}, "mean_difference": -0.615, "mean_absolute_difference_as_percent_of_the_mean_size": 19.2, "mean_absolute_difference_in_changes_between_members_as_percent_of_their_mean_size": 29.6}}}]}